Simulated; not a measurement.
{"formula": "Na2AgAcCl6", "space_group": "R3", "property": "effective masses", "method": {"name": "r²SCAN+rVV10 without spin–orbit coupling or phonons, as the bare bands' conductivity masses, averaged over each edge's carriers at 300 K", "program": "The DFT code and BoltzTraP2 26.3.1"}, "notes": ["A carrier's mass is the harmonic mean over directions.", "The distance to the next band is the least at one k-point, among the states within 0.1 eV of the edge.", "Spin–orbit coupling on its heavy atoms can change the masses markedly.", "Coordinates of k are in the reciprocal axes of the conventional cell.", "The remaining notes are on the crystal's structure and ground state.", "r²SCAN+rVV10 puts Cu's and Ag's filled d levels too high, so such a compound's gap is typically 1 to 2 eV too narrow, and can close."], "caution": "Some of these results are doubtful; see the notes after them.", "structure": {"cell": {"a": 7.05, "c": 18.698}, "sites": [["Na", "3a", 0, 0, 0], ["Na", "3a", 0, 0, 0.5007], ["Ag", "3a", 0, 0, 0.2078], ["Ac", "3a", 0, 0, 0.704], ["Cl", "9b", 0.0203, 0.7147, 0.1009], ["Cl", "9b", 0.0243, 0.3611, 0.2655]], "relaxed_in": "r²SCAN+rVV10", "starting_structure": "a calculated one from the Alexandria database"}, "values": {"electron_mass_mₑ": 0.46, "electron_masses_by_direction_mₑ": {"in the ab plane": 0.45, "along c": 0.47}, "electron_density_of_states_mass_mₑ": 0.45, "effective_density_of_conduction_states_at_300_K_per_cm3": 7.5e+18, "conduction_bottom_at": "Γ", "distance_to_the_next_conduction_band_eV": 1.04, "hole_mass_mₑ": 7.2, "hole_masses_by_direction_mₑ": {"in the ab plane": 9.7, "along c": 4.7}, "hole_density_of_states_mass_mₑ": 12, "effective_density_of_valence_states_at_300_K_per_cm3": 1e+21, "valence_top_at": "near k = (0, 0, 0.89)", "distance_to_the_next_valence_band_eV": 0.0}, "ground_state": {"method": "r²SCAN+rVV10", "program": "dft", "energy_above_hull_meV_per_atom": 94, "magnetic_order": "none"}, "notes_on_the_results": {"on_the_method": {"known_error": "We have no test on bands as narrow as its holes', whose masses depend strongly on the functional, and whose real carriers often hop as small polarons, while in our tests the electrons' masses of 12 semiconductors were 8% off HSE06's."}}, "run_times": {"this_property": ["r²SCAN+rVV10 single point with band energies, 3 runs (10 atoms, 50 k-points): from 47 s (bands at 1 k-point) to 81 s (bands at 40 k-points) on 4 vCPUs (Intel Xeon), summing to 3.2 min.", "r²SCAN+rVV10 single point with band energies, 4 runs (10 atoms, 50 k-points): from 36 s (bands at 320 k-points) to 69 s (bands at 259 k-points) on 16 vCPUs, summing to 3.3 min.", "BoltzTraP2, band interpolation and Boltzmann transport (10 atoms, 3 bands, 381 irreducible k-points): 16 s on 4 vCPUs (AMD EPYC).", "Together these used 67 vCPU-minutes."]}}